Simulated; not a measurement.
{"formula": "Mo3P", "space_group": "I-42m", "property": "plasma frequency and Fermi velocity", "method": {"name": "r²SCAN", "program": "The DFT code and BoltzTraP2 26.3.1", "known_error": "In our tests on 28 metals, its plasma frequencies missed the measured ones by 13% in the median and were mostly too high, most of all in the magnets Fe and FeSn, at 1.7 and 2.6 times the measured."}, "notes": ["BoltzTraP2 interpolated the bands from 692 irreducible k-points. The sums over the Fermi surface are at 300 K, without spin–orbit coupling. The plasma frequency is Drude's, unscreened. All electrons are taken to have one mean free path λ, which isn't calculated. Correlations that make electrons heavier are left out."], "values": {"plasma_frequency_eV": 2.62, "rms_fermi_velocity_1e5_m_per_s": 2.27, "resistivity_times_mean_free_path_1e-16_ohm_m2": 17.8, "lowest_plasma_frequency_eV": 2.45, "highest_plasma_frequency_eV": 2.94, "resistivity_times_mean_free_path_along_best_axis_1e-16_ohm_m2": 14.1, "resistivity_times_mean_free_path_along_worst_axis_1e-16_ohm_m2": 20.5}, "structure": {"cell": {"a": 9.799, "c": 4.817}, "sites": [["Mo", "8f", 0.355, 0, 0], ["Mo", "8i", 0.0923, 0.0923, 0.2334], ["Mo", "8i", 0.2011, 0.2011, 0.7332], ["P", "8g", 0.2916, 0, 0.5]], "relaxed_in": "r²SCAN", "starting_structure": "a measured one from the Crystallography Open Database"}, "ground_state": {"method": "r²SCAN", "program": "dft", "energy_above_hull_meV_per_atom": 0, "magnetic_order": "none"}, "notes_on_the_results": {"notes": ["The plasma frequency is 2.45 eV in the ab plane and 2.94 along c, with a root mean square of 2.62.", "The resistivity times λ is 20.5 × 10⁻¹⁶ Ω m² in the ab plane and 14.1 along c, with a harmonic mean of 17.8."]}, "run_times": {"this_property": ["r²SCAN single point with band energies, 7 runs (16 atoms, 180 k-points): from 26 s (bands at 42 k-points) to 3.3 min (bands at 692 k-points) on 16 vCPUs, summing to 10 min.", "BoltzTraP2, band interpolation and Boltzmann transport, 4 runs (16 atoms, 8 bands): from 3 s (110 irreducible k-points) to 6 s (692 irreducible k-points) on 4 vCPUs (Intel Xeon), summing to 18 s.", "Together these used 2.7 vCPU-hours."]}}